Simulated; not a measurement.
{"formula": "Ni3O(OH)4", "space_group": "P-3m1", "property": "altermagnetism and spin splitting", "method": {"name": "r²SCAN+U+rVV10 (U = 2.4 eV on Ni)", "program": "dft", "known_error": "Its classing of a given order agreed with a second analysis for all 137 antiferromagnets in our tests, so it is as sure as the calculated order and structure."}, "notes": ["These values belong to the calculated collinear order, which may well not be the real one, and another order would have others.", "The remaining notes are on the crystal's structure and ground state.", "In our tests on oxides of divalent Mn or Ni, the gap in r²SCAN with a U was mostly too narrow, by up to 1.8 eV.", "r²SCAN+U+rVV10 can choose the wrong magnetic order, or give one to a crystal that really has none."], "caution": "The crystal's structure or ground state is in some doubt; see the notes after the results.", "structure": {"cell": {"a": 3.071, "c": 11.572}, "sites": [["Ni", "1a", 0, 0, 0], ["Ni", "2d", "1/3", "2/3", 0.3986], ["O", "1b", 0, 0, 0.5], ["O", "2d", "1/3", "2/3", 0.0892], ["O", "2d", "1/3", "2/3", 0.6896], ["H", "2d", "1/3", "2/3", 0.1723], ["H", "2d", "1/3", "2/3", 0.7729]], "relaxed_in": "r²SCAN+U+rVV10 (U = 2.4 eV on Ni)", "starting_structure": "a calculated one from the Open Quantum Materials Database"}, "values": {"is_altermagnet": false, "largest_spin_moment_within_a_sphere_μB": 1.71}, "ground_state": {"method": "r²SCAN+U+rVV10", "program": "dft", "energy_above_hull_meV_per_atom": 17, "magnetic_order": "antiferromagnetic", "kind_of_order_is_decided_in_this_method": false}, "notes_on_the_results": {"notes": ["In the calculated order, spins are opposed in all of the Ni2–Ni2 pairs at 2.94 Å and in none of the Ni1–Ni1 pairs at 3.07 Å. An element's sites are numbered as they come in the structure. The real crystal's pattern can be another.", "It isn't an altermagnet, since a translation takes one spin's atoms to the other's, which makes the two spins' bands the same at every k-point. None of the orders that were searched is one.", "The remaining notes are on the crystal's structure and ground state.", "The magnetic order is undecided, since the lowest states are too close to rank with confidence.", "The gap depends on the order: in r²SCAN+U+rVV10 and on the same k-points, another state, with a net moment of 2.0 μB per formula unit, has a gap that is 0.07 eV narrower."]}}